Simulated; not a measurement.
{"series": "Hyperfine couplings: single H atoms in oxygen vacancies in amorphous In–Ga–Zn oxides with In:Zn = 1:2", "what_changes": "Ga's share of the cations, and the rate of cooling where the members' names differ in it", "about": "These values are gathered from the members' own records, and the series may have further members that aren't given here. A pair of members is compared in the methods that have both. The methods disagree on it if two put it in opposite orders, each by more than any stated margin, and it's otherwise too close to tell if one is within that margin. Signs are counted likewise. A percentage is null where the mean size is within the margin. Agreement between methods doesn't show that they're right.", "quantities": [{"quantity": "the mean over a film of the standard deviation of the whole ESR pattern at charge 0 (with one electron trapped on metals), in mT", "methods_and_checks": ["Plane-wave PAW DFT in VASP 6.6.1, with the potentials In_d, Ga_d_GW, Zn, O and H, at 450 eV, in a periodic amorphous cell of about 72 metal atoms, made self-consistent at the one k-point (¼, ¼, ¼). Each run begins with a rough one in PBEsol, which in a charged cell gives a BRMIX warning, as it starts from neutral atoms. Every run is a single point at a structure that r²SCAN relaxed in our DFT code, in a cell that a learned potential had quenched. A defect's structure is a minimum from a search about one site. It needn't be the lowest there, nor its charge the stable one. The cell has one defect for about 100 O, and a uniform background cancels any charge. Its O are matched to the perfect film's by the least movement, which also names any vacant site, and a distance from the defect is from the nearest of that site and its H. r²SCAN and LAK are meta-GGAs, and HSE06 is a screened hybrid. A hyperfine coupling, as ESR or ENDOR sees it, is between the cell's one unpaired electron and a nucleus, with the atoms at rest, scalar relativity and no spin–orbit coupling. It has an isotropic (Fermi contact) part and a dipolar one, and its principal values include both. The core's polarisation is included for O, and left out for the metals. The nuclear g-factors are 5.586 for ¹H, −0.758 for ¹⁷O, 1.231 for ¹¹⁵In, 1.344 for ⁶⁹Ga and 0.350 for ⁶⁷Zn, from PySCF's table. An atom's spin is that within its own sphere, so the atoms' spins add up to less than one, and H's small sphere holds only about 37% of a neutral H atom's. The spread is the share of the atoms over which the spin lies, by the participation ratio of their spins' sizes. The pattern's standard deviation is that in field of all the ESR lines together, resolved splittings included, from the couplings of all the cell's In, Ga and H, taken as those isotopes, over all directions, at a g of 2 and in a much greater field. It isn't one line's width, and where one nucleus gives most of it, ESR may see separate lines. In, Ga and Zn count as bonded to O within 2.65, 2.35 and 2.5 Å, and to H within 2.45, 2.2 and 2.25, and H to O within 1.3. Such a form is almost never the stable one, and many sites have none. Of about 2,100, 99% lay over the mean of the two neighbouring charges in HSE06, and a neutral H atom by 1.7 to 3.2 eV. In eight small radicals in r²SCAN, each element's largest principal values were on average within 3% of those of PySCF with all electrons. In another, whose spin lies in a p orbital of O, r²SCAN's isotropic part there was 50% too large, and HSE06's 4%. At a Zn with spin in its d shell, the core's term that is left out can exceed the isotropic coupling. In six defects' cells in r²SCAN, four k-points moved the largest isotropic coupling by at most 3%, though in three the gap closed, so a larger cell, which wasn't tried, might not hold the electron so. LAK's and HSE06's values are at r²SCAN's structure, and would differ at their own. No second code has repeated a film. Against the largest principal values at ten nuclei, of interstitial Zn in ZnSe, H in CaF₂, muonium in MgO and the radicals ZnH, GaO and InO, HSE06's median miss was 5%, with eight within 30%, which passes our bars of 15% and three quarters. r²SCAN's was 5%, and LAK's 6%. But the only Ga and In among them, in GaO and InO, were 46 and 68% too small in HSE06, 30 and 44% in r²SCAN, and 10 and 12% in LAK. We found no measured coupling of a vacancy, or in a film. Sites with no such form, which can be most of them, give no value. Two sites that lead to one form count once, and a quantity is over those that have it in all its methods. The methods share their atoms, so they can agree on a difference that is only the sample's scatter."], "members": [{"member": "In:Ga:Zn = 1:0:2, cooled at 10 K/ps", "note": "Over 9 values, with a standard error of about 61.4. In 6, the form is shallow in r²SCAN, and may ionise in a larger cell. In 3, the form lies over another that a wider search found at its site.", "r²SCAN": 184.2, "LAK": 189.9, "HSE06": 205.1}, {"member": "In:Ga:Zn = 1:1:2, cooled at 30 K/ps", "note": "Over 22 values, with a standard error of about 45.2. In 6, the form lies over another that a wider search found at its site. In 11, the form is shallow in r²SCAN, and may ionise in a larger cell. In 4, the form is a separate and much higher structure.", "r²SCAN": 276.7, "LAK": 286.4, "HSE06": 297.5}, {"member": "In:Ga:Zn = 1:3:2, cooled at 10 K/ps", "note": "Over 23 values, with a standard error of about 34.1. In 7, the form lies over another that a wider search found at its site. In 5, the form is shallow in r²SCAN, and may ionise in a larger cell. In 1, the form is a separate and much higher structure.", "r²SCAN": 172.1, "LAK": 174.6, "HSE06": 178.9}], "agreement": {"margin": 86.9, "all methods": {"on_each_member's_sign": {"agree": 3, "disagree": 0}, "on_each_pair's_order": {"agree": 2, "disagree": 0, "too_close_to_tell": 1}}, "LAK against r²SCAN": {"on_each_member's_sign": {"agree": 3, "disagree": 0}, "on_each_pair's_order": {"agree": 2, "disagree": 0, "too_close_to_tell": 1}, "mean_difference": 5.97, "mean_absolute_difference_as_percent_of_the_mean_size": 2.8, "mean_absolute_difference_in_changes_between_members_as_percent_of_their_mean_size": null}, "HSE06 against r²SCAN": {"on_each_member's_sign": {"agree": 3, "disagree": 0}, "on_each_pair's_order": {"agree": 2, "disagree": 0, "too_close_to_tell": 1}, "mean_difference": 16.2, "mean_absolute_difference_as_percent_of_the_mean_size": 7.7, "mean_absolute_difference_in_changes_between_members_as_percent_of_their_mean_size": null}}}, {"quantity": "the mean over a film of ¹H's isotropic coupling at an H that isn't a hydroxyl's at charge 0 (with one electron trapped on metals), in MHz", "methods_and_checks": ["Plane-wave PAW DFT in VASP 6.6.1, with the potentials In_d, Ga_d_GW, Zn, O and H, at 450 eV, in a periodic amorphous cell of about 72 metal atoms, made self-consistent at the one k-point (¼, ¼, ¼). Each run begins with a rough one in PBEsol, which in a charged cell gives a BRMIX warning, as it starts from neutral atoms. Every run is a single point at a structure that r²SCAN relaxed in our DFT code, in a cell that a learned potential had quenched. A defect's structure is a minimum from a search about one site. It needn't be the lowest there, nor its charge the stable one. The cell has one defect for about 100 O, and a uniform background cancels any charge. Its O are matched to the perfect film's by the least movement, which also names any vacant site, and a distance from the defect is from the nearest of that site and its H. r²SCAN and LAK are meta-GGAs, and HSE06 is a screened hybrid. A hyperfine coupling, as ESR or ENDOR sees it, is between the cell's one unpaired electron and a nucleus, with the atoms at rest, scalar relativity and no spin–orbit coupling. It has an isotropic (Fermi contact) part and a dipolar one, and its principal values include both. The core's polarisation is included for O, and left out for the metals. The nuclear g-factors are 5.586 for ¹H, −0.758 for ¹⁷O, 1.231 for ¹¹⁵In, 1.344 for ⁶⁹Ga and 0.350 for ⁶⁷Zn, from PySCF's table. An atom's spin is that within its own sphere, so the atoms' spins add up to less than one, and H's small sphere holds only about 37% of a neutral H atom's. The spread is the share of the atoms over which the spin lies, by the participation ratio of their spins' sizes. The pattern's standard deviation is that in field of all the ESR lines together, resolved splittings included, from the couplings of all the cell's In, Ga and H, taken as those isotopes, over all directions, at a g of 2 and in a much greater field. It isn't one line's width, and where one nucleus gives most of it, ESR may see separate lines. In, Ga and Zn count as bonded to O within 2.65, 2.35 and 2.5 Å, and to H within 2.45, 2.2 and 2.25, and H to O within 1.3. Such a form is almost never the stable one, and many sites have none. Of about 2,100, 99% lay over the mean of the two neighbouring charges in HSE06, and a neutral H atom by 1.7 to 3.2 eV. In eight small radicals in r²SCAN, each element's largest principal values were on average within 3% of those of PySCF with all electrons. In another, whose spin lies in a p orbital of O, r²SCAN's isotropic part there was 50% too large, and HSE06's 4%. At a Zn with spin in its d shell, the core's term that is left out can exceed the isotropic coupling. In six defects' cells in r²SCAN, four k-points moved the largest isotropic coupling by at most 3%, though in three the gap closed, so a larger cell, which wasn't tried, might not hold the electron so. LAK's and HSE06's values are at r²SCAN's structure, and would differ at their own. No second code has repeated a film. Against the largest principal values at ten nuclei, of interstitial Zn in ZnSe, H in CaF₂, muonium in MgO and the radicals ZnH, GaO and InO, HSE06's median miss was 5%, with eight within 30%, which passes our bars of 15% and three quarters. r²SCAN's was 5%, and LAK's 6%. But the only Ga and In among them, in GaO and InO, were 46 and 68% too small in HSE06, 30 and 44% in r²SCAN, and 10 and 12% in LAK. We found no measured coupling of a vacancy, or in a film. Sites with no such form, which can be most of them, give no value. Two sites that lead to one form count once, and a quantity is over those that have it in all its methods. The methods share their atoms, so they can agree on a difference that is only the sample's scatter."], "members": [{"member": "In:Ga:Zn = 1:0:2, cooled at 10 K/ps", "note": "Over 9 values, with a standard error of about 11. In 6, the form is shallow in r²SCAN, and may ionise in a larger cell. In 3, the form lies over another that a wider search found at its site.", "r²SCAN": 34.0, "LAK": 29.0, "HSE06": 26.0}, {"member": "In:Ga:Zn = 1:1:2, cooled at 30 K/ps", "note": "Over 22 values, with a standard error of about 11. In 6, the form lies over another that a wider search found at its site. In 11, the form is shallow in r²SCAN, and may ionise in a larger cell. In 4, the form is a separate and much higher structure.", "r²SCAN": 44.0, "LAK": 39.0, "HSE06": 38.0}, {"member": "In:Ga:Zn = 1:3:2, cooled at 10 K/ps", "note": "Over 23 values, with a standard error of about 14. In 7, the form lies over another that a wider search found at its site. In 5, the form is shallow in r²SCAN, and may ionise in a larger cell. In 1, the form is a separate and much higher structure."}]}, {"quantity": "the mean over a film of ¹¹⁵In's isotropic coupling at the metal with the most spin at charge 0 (with one electron trapped on metals), in MHz", "methods_and_checks": ["Plane-wave PAW DFT in VASP 6.6.1, with the potentials In_d, Ga_d_GW, Zn, O and H, at 450 eV, in a periodic amorphous cell of about 72 metal atoms, made self-consistent at the one k-point (¼, ¼, ¼). Each run begins with a rough one in PBEsol, which in a charged cell gives a BRMIX warning, as it starts from neutral atoms. Every run is a single point at a structure that r²SCAN relaxed in our DFT code, in a cell that a learned potential had quenched. A defect's structure is a minimum from a search about one site. It needn't be the lowest there, nor its charge the stable one. The cell has one defect for about 100 O, and a uniform background cancels any charge. Its O are matched to the perfect film's by the least movement, which also names any vacant site, and a distance from the defect is from the nearest of that site and its H. r²SCAN and LAK are meta-GGAs, and HSE06 is a screened hybrid. A hyperfine coupling, as ESR or ENDOR sees it, is between the cell's one unpaired electron and a nucleus, with the atoms at rest, scalar relativity and no spin–orbit coupling. It has an isotropic (Fermi contact) part and a dipolar one, and its principal values include both. The core's polarisation is included for O, and left out for the metals. The nuclear g-factors are 5.586 for ¹H, −0.758 for ¹⁷O, 1.231 for ¹¹⁵In, 1.344 for ⁶⁹Ga and 0.350 for ⁶⁷Zn, from PySCF's table. An atom's spin is that within its own sphere, so the atoms' spins add up to less than one, and H's small sphere holds only about 37% of a neutral H atom's. The spread is the share of the atoms over which the spin lies, by the participation ratio of their spins' sizes. The pattern's standard deviation is that in field of all the ESR lines together, resolved splittings included, from the couplings of all the cell's In, Ga and H, taken as those isotopes, over all directions, at a g of 2 and in a much greater field. It isn't one line's width, and where one nucleus gives most of it, ESR may see separate lines. In, Ga and Zn count as bonded to O within 2.65, 2.35 and 2.5 Å, and to H within 2.45, 2.2 and 2.25, and H to O within 1.3. Such a form is almost never the stable one, and many sites have none. Of about 2,100, 99% lay over the mean of the two neighbouring charges in HSE06, and a neutral H atom by 1.7 to 3.2 eV. In eight small radicals in r²SCAN, each element's largest principal values were on average within 3% of those of PySCF with all electrons. In another, whose spin lies in a p orbital of O, r²SCAN's isotropic part there was 50% too large, and HSE06's 4%. At a Zn with spin in its d shell, the core's term that is left out can exceed the isotropic coupling. In six defects' cells in r²SCAN, four k-points moved the largest isotropic coupling by at most 3%, though in three the gap closed, so a larger cell, which wasn't tried, might not hold the electron so. LAK's and HSE06's values are at r²SCAN's structure, and would differ at their own. No second code has repeated a film. Against the largest principal values at ten nuclei, of interstitial Zn in ZnSe, H in CaF₂, muonium in MgO and the radicals ZnH, GaO and InO, HSE06's median miss was 5%, with eight within 30%, which passes our bars of 15% and three quarters. r²SCAN's was 5%, and LAK's 6%. But the only Ga and In among them, in GaO and InO, were 46 and 68% too small in HSE06, 30 and 44% in r²SCAN, and 10 and 12% in LAK. We found no measured coupling of a vacancy, or in a film. Sites with no such form, which can be most of them, give no value. Two sites that lead to one form count once, and a quantity is over those that have it in all its methods. The methods share their atoms, so they can agree on a difference that is only the sample's scatter."], "members": [{"member": "In:Ga:Zn = 1:0:2, cooled at 10 K/ps", "note": "Over 6 values, with a standard error of about 627. In 3, the form is shallow in r²SCAN, and may ionise in a larger cell. In 2, the form lies over another that a wider search found at its site."}, {"member": "In:Ga:Zn = 1:1:2, cooled at 30 K/ps", "note": "Over 12 values, with a standard error of about 427. In 4, the form lies over another that a wider search found at its site. In 7, the form is shallow in r²SCAN, and may ionise in a larger cell.", "r²SCAN": 4103.0, "LAK": 4304.0, "HSE06": 4431.0}, {"member": "In:Ga:Zn = 1:3:2, cooled at 10 K/ps", "note": "Over 4 values, with a standard error of about 796.", "r²SCAN": 4585.0, "LAK": 4699.0, "HSE06": 4775.0}]}, {"quantity": "the mean over a film of ⁶⁹Ga's isotropic coupling at the metal with the most spin at charge 0 (with one electron trapped on metals), in MHz", "methods_and_checks": ["Plane-wave PAW DFT in VASP 6.6.1, with the potentials In_d, Ga_d_GW, Zn, O and H, at 450 eV, in a periodic amorphous cell of about 72 metal atoms, made self-consistent at the one k-point (¼, ¼, ¼). Each run begins with a rough one in PBEsol, which in a charged cell gives a BRMIX warning, as it starts from neutral atoms. Every run is a single point at a structure that r²SCAN relaxed in our DFT code, in a cell that a learned potential had quenched. A defect's structure is a minimum from a search about one site. It needn't be the lowest there, nor its charge the stable one. The cell has one defect for about 100 O, and a uniform background cancels any charge. Its O are matched to the perfect film's by the least movement, which also names any vacant site, and a distance from the defect is from the nearest of that site and its H. r²SCAN and LAK are meta-GGAs, and HSE06 is a screened hybrid. A hyperfine coupling, as ESR or ENDOR sees it, is between the cell's one unpaired electron and a nucleus, with the atoms at rest, scalar relativity and no spin–orbit coupling. It has an isotropic (Fermi contact) part and a dipolar one, and its principal values include both. The core's polarisation is included for O, and left out for the metals. The nuclear g-factors are 5.586 for ¹H, −0.758 for ¹⁷O, 1.231 for ¹¹⁵In, 1.344 for ⁶⁹Ga and 0.350 for ⁶⁷Zn, from PySCF's table. An atom's spin is that within its own sphere, so the atoms' spins add up to less than one, and H's small sphere holds only about 37% of a neutral H atom's. The spread is the share of the atoms over which the spin lies, by the participation ratio of their spins' sizes. The pattern's standard deviation is that in field of all the ESR lines together, resolved splittings included, from the couplings of all the cell's In, Ga and H, taken as those isotopes, over all directions, at a g of 2 and in a much greater field. It isn't one line's width, and where one nucleus gives most of it, ESR may see separate lines. In, Ga and Zn count as bonded to O within 2.65, 2.35 and 2.5 Å, and to H within 2.45, 2.2 and 2.25, and H to O within 1.3. Such a form is almost never the stable one, and many sites have none. Of about 2,100, 99% lay over the mean of the two neighbouring charges in HSE06, and a neutral H atom by 1.7 to 3.2 eV. In eight small radicals in r²SCAN, each element's largest principal values were on average within 3% of those of PySCF with all electrons. In another, whose spin lies in a p orbital of O, r²SCAN's isotropic part there was 50% too large, and HSE06's 4%. At a Zn with spin in its d shell, the core's term that is left out can exceed the isotropic coupling. In six defects' cells in r²SCAN, four k-points moved the largest isotropic coupling by at most 3%, though in three the gap closed, so a larger cell, which wasn't tried, might not hold the electron so. LAK's and HSE06's values are at r²SCAN's structure, and would differ at their own. No second code has repeated a film. Against the largest principal values at ten nuclei, of interstitial Zn in ZnSe, H in CaF₂, muonium in MgO and the radicals ZnH, GaO and InO, HSE06's median miss was 5%, with eight within 30%, which passes our bars of 15% and three quarters. r²SCAN's was 5%, and LAK's 6%. But the only Ga and In among them, in GaO and InO, were 46 and 68% too small in HSE06, 30 and 44% in r²SCAN, and 10 and 12% in LAK. We found no measured coupling of a vacancy, or in a film. Sites with no such form, which can be most of them, give no value. Two sites that lead to one form count once, and a quantity is over those that have it in all its methods. The methods share their atoms, so they can agree on a difference that is only the sample's scatter."], "members": [{"member": "In:Ga:Zn = 1:1:2, cooled at 30 K/ps", "note": "Over 7 values, with a standard error of about 453. In 4, the form is a separate and much higher structure. In 1, the form is shallow in r²SCAN, and may ionise in a larger cell. In 1, the form lies over another that a wider search found at its site."}, {"member": "In:Ga:Zn = 1:3:2, cooled at 10 K/ps", "note": "Over 17 values, with a standard error of about 232. In 7, the form lies over another that a wider search found at its site. In 4, the form is shallow in r²SCAN, and may ionise in a larger cell. In 1, the form is a separate and much higher structure.", "r²SCAN": 2155.0, "LAK": 2243.0, "HSE06": 2206.0}]}]}